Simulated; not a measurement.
{"formula": "Zr6FeAl2H10", "space_group": "P-62c", "property": "Bader charges", "method": {"name": "r²SCAN, with Bader's analysis of the density", "program": "our DFT code", "known_error": "In our tests on over 100 crystals, our DFT code's and VASP's mean charges of an element differed by 0.01 e in the median, and by about 0.3 e at most, in perchlorates, where our DFT code's match a calculation with all the electrons."}, "notes": ["Sites are numbered by element in the order of the structure's list, and are given only where an element's atoms differ by 0.05 e or more.", "A Bader charge is not an oxidation state: in a salt it's usually smaller, and in an alloy it also counts how the atoms share the space.", "Our own script averages the atoms' charges, and gives any maximum of the density on a bond between two like atoms of a non-metal or metalloid to those atoms.", "Electrons between the atoms, as in an electride, count as an atom's unless the density has a maximum there.", "The remaining notes are on the crystal's structure and ground state.", "r²SCAN can give a metal moments that are too large, or that the real one lacks, and can choose the wrong order."], "values": {"mean_charges_e": {"Zr": 1.42, "Fe": -0.01, "Al": -0.91, "H": -0.67}, "charges_of_unlike_sites_e": {"Zr1": 1.49, "Zr2": 1.36, "H1": -0.53, "H2": -0.69, "H3": -0.76, "H4": -0.6}, "mean_basin_volumes_Å3": {"Zr": 14.8, "Fe": 11.9, "Al": 23.3, "H": 5.5}}, "structure": {"cell": {"a": 8.115, "c": 7.104}, "sites": [["Zr", "6g", 0.2606, 0, 0], ["Zr", "6h", 0.049, 0.6235, 0.25], ["Fe", "2b", 0, 0, 0.25], ["Al", "4f", "1/3", "2/3", 0.5534], ["H", "2a", 0, 0, 0], ["H", "6g", 0.7184, 0, 0], ["H", "6h", 0.1167, 0.4089, 0.25], ["H", "6h", 0.2402, 0.1198, 0.25]], "relaxed_in": "r²SCAN", "starting_structure": "a calculated one from the Materials Cloud three-dimensional crystals database, as copied in the data set Massive Atomic Diversity"}, "ground_state": {"method": "r²SCAN", "program": "our DFT code", "energy_above_hull_meV_per_atom": 130, "magnetic_order": "antiferromagnetic"}, "run_times": {"this_property": ["Our DFT code, r²SCAN single point with Bader charges (38 atoms, 252 k-points, spin-polarised): 1.8 min on 16 vCPUs (AMD EPYC)."]}}